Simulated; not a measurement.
{"formula": "CaH2P2O7", "space_group": "C2/c", "property": "point defect", "of": {"defect": "Na on Ca's site"}, "method": {"name": "DD-RSH-CAM supercell at one k-point, with the atoms held where r²SCAN left them after a search in PBEsol, and corrected for its size", "program": "VASP 6.6.1, with our DFT code for the band gap and the permittivities, and pydefect 0.10.1 for the correction", "known_error": "Four deep acceptors' levels were 0.4 to 1.2 eV deeper than measured."}, "notes": ["Charges from +1 to −1 were calculated, in a supercell of 96 atoms whose images lie 10.9 Å apart. There, at one mean-value k-point, away from Γ, VASP relaxed ten defect structures with PBEsol, and then, with r²SCAN, the best at each charge that the defect held. A relaxation stops, often at its first step in the second functional, once it is predicted to gain under 4 meV more in the first or 8 meV in the second, and that gain is counted. One that runs out of steps may have up to 50 meV left. The size correction (after Kumagai and Oba) uses a static permittivity of 5.0 to 7.0 by axis.", "VASP then ran DD-RSH-CAM on four of the defect's structures and on the perfect cell, with the atoms held. Those are the states that were stable in r²SCAN or might become so, and the hybrid hasn't tested any other charge. The valence-band top is the perfect cell's highest level, moved by r²SCAN's step from its k-point to the true top, and the gap of 10.7 eV is DD-RSH-CAM's by our DFT code. DD-RSH-CAM's share of exact exchange falls from 100% at short range to 42% at long range, which is the inverse of the crystal's electronic permittivity, and is half way between at 0.3 Å.", "This Na has no valence electron left to give once the defect's charge is −1, so at +1 the further holes are on the host's atoms. Only the nearest neighbours are listed, so longer bonds may be left out.", "The remaining notes are on the crystal's structure and ground state.", "The gap in r²SCAN is typically 20 to 30% too narrow, by our tests."], "caution": "Some of these results are doubtful; see the notes after them.", "values": {"host_band_gap_eV": 10.69, "stable_charges": [1, 0, -1], "further_charges_may_be_stable": true, "transition_levels": [{"charges": "+1/0", "above_valence_band_eV": 1.08, "below_conduction_band_eV": 9.61}, {"charges": "0/-1", "above_valence_band_eV": 3.51, "below_conduction_band_eV": 7.17}]}, "structure": {"cell": {"a": 7.355, "b": 8.094, "c": 9.81, "beta": 100.97}, "sites": [["Ca", "4a", 0, 0, 0], ["H", "8f", 0.2138, 0.293, 0.1509], ["P", "8f", 0.1643, 0.3849, 0.6907], ["O", "4e", 0, 0.5252, 0.25], ["O", "8f", 0.0918, 0.24, 0.6049], ["O", "8f", 0.1949, 0.1728, 0.174], ["O", "8f", 0.2433, 0.0206, 0.8755]], "relaxed_in": "r²SCAN", "starting_structure": "a calculated one from the Materials Project"}, "ground_state": {"method": "r²SCAN", "program": "our DFT code", "energy_above_hull_meV_per_atom": 0, "magnetic_order": "none"}, "notes_on_the_results": {"notes": ["As the Fermi level rises through the gap, the defect's charge goes from +1 to 0, then −1. (+1/0) lies 1.08 eV above the valence-band top and 9.61 eV below the conduction-band bottom. (0/−1) lies 3.51 eV above the valence-band top and 7.17 eV below the conduction-band bottom.", "Counting from the valence-band top, the study from r²SCAN's energies, in HSE06's gap of 7.7 eV, has (0/−1) at 2.45 eV. That puts (0/−1) 5.25 eV below HSE06's conduction-band bottom. That study's energy at a charge of 0 isn't plain r²SCAN's, whose self-interaction tends to spread a carrier. The trapped hole's energy is taken from its orbital, as calculated in the same structure without that carrier.", "At a charge of −1, it has 6 O at 2.24 to 2.48 Å, where Ca had 6 O at 2.24 to 2.45 Å. At a charge of 0, with one unpaired electron and 82% of the atoms' spin on one O, it has 6 O at 2.19 to 2.52 Å, where Ca had 6 O at 2.24 to 2.45 Å. At a charge of +1, it has 6 O at 2.14 to 2.52 Å, where Ca had 6 O at 2.24 to 2.45 Å, and one O atom has moved 1.3 Å towards the defect's site.", "At a charge of 0, DD-RSH-CAM leaves a force of 2.1 eV/Å, net of any in the perfect cell, on an atom, so that state might gain up to some tenths of an eV by relaxing. With self-interaction taken out, the study in r²SCAN traps a hole 2.45 eV from the valence-band top, at a charge of 0. Methods can differ by half an eV or more on such a carrier, even on one structure.", "No starting structure put a second hole into the first one's distortion, so a state with two may lie lower than any here, which would deepen its level or add one.", "In the study in r²SCAN, the last hole at a charge of +1 is bound hardly more deeply, if at all, than one that traps itself in the perfect crystal, which gains 1.43 eV with its self-interaction avoided. So it may belong or pass to the host, and that charge may not be stable. In our tests on nine oxides of Zn, Cd or main-group metals, DD-RSH-CAM's gap was always wider than the measured one, by 0.7 eV on average. So this gap may be too wide, and levels may lie nearer one edge or both than is given."]}, "run_times": {"this_property": ["Our DFT code, r²SCAN DFPT permittivity and Born charges with their ground state (24 atoms, 30 k-points, further k-points of its own for the field's response): 14 s on 16 vCPUs (AMD EPYC).", "Our DFT code, RPA@r²SCAN dielectric matrix at one q-point with its ground state (24 atoms, 3 k-points, 1,196 empty bands, 150 eV screening cutoff): 40 s on 16 vCPUs (Intel Xeon).", "Our DFT code, DD-RSH-CAM single point (24 atoms, 18 k-points): 48 s on 16 vCPUs (Intel Xeon).", "Our DFT code, DD-RSH-CAM's screened stand-in single point with band energies (24 atoms, 18 k-points, bands at 1 k-point): 74 s on 16 vCPUs (Intel Xeon).", "Our DFT code, r²SCAN single point (24 atoms, 30 k-points): 14 s on 4 vCPUs (AMD EPYC).", "Our DFT code, HSE06 single point with band energies (24 atoms, 18 k-points, bands at 1 k-point): 42 s on 16 vCPUs (AMD EPYC).", "Our DFT code, r²SCAN single point with band energies (24 atoms, 75 k-points, bands at 4 k-points): 4 s on 16 vCPUs (AMD EPYC).", "Our DFT code, r²SCAN DFPT Γ-point phonons, permittivity and Born charges with their ground state (24 atoms, 30 k-points, further k-points of its own for the field's response): 35 s on 16 vCPUs (AMD EPYC).", "pydefect, finite-size charge corrections, 18 runs: 2 to 3 s each on 4 vCPUs, summing to 38 s.", "Its runs, timed or not, include those on the perfect crystal, and the semilocal search for the defect's structures."]}}